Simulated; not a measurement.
{"formula": "Y3FeAlS7", "space_group": "P6_3", "property": "magnetic ground state among collinear orders", "method": {"name": "r²SCAN", "program": "dft", "known_error": "On insulators without a U in our tests, it told rightly whether a magnet has a net moment or is an antiferromagnet in 124 of 135, missed measured ordered moments by 0.4 μB on average, and gave an order to 9 of 22 that really have none. Its competing phases and elements may have used one too. Put on one zero, their energies agreed within 0.13 meV per atom in nine of ten, but about one magnetic run in fifty ended in another state."}, "notes": ["The moments are spins alone, and a site's is that within a sphere whose radius is about 0.4 of its atom's shortest bond."], "caution": "Some of these results are doubtful; see the notes after them.", "values": {"magnetic_order": "antiferromagnetic", "kind_of_order_is_decided_in_this_method": false, "net_moment_μB_per_formula_unit": 0.0, "site_moments_μB": {"Fe": [3.32, -3.32]}, "list_of_orders": [{"order": "the ground state's order (spins opposed in all of the Fe–Fe pairs at 3.07 Å, none at 9.57 Å and none at 9.63 Å)", "energy_meV_per_magnetic_atom": -62}, {"order": "spins opposed in all of the Fe–Fe pairs at 3.07 Å, none at 9.57 Å and all at 9.63 Å", "energy_meV_per_magnetic_atom": -62}, {"order": "spins opposed in half of the Fe–Fe pairs at 3.07 Å, all at 9.57 Å and all at 9.63 Å", "energy_meV_per_magnetic_atom": -25}, {"order": "spins opposed in none of the Fe–Fe pairs at 3.07 Å, all at 9.57 Å and none at 9.63 Å", "energy_meV_per_magnetic_atom": -1.0}, {"order": "parallel spins", "energy_meV_per_magnetic_atom": 0}]}, "structure": {"cell": {"a": 9.622, "c": 6.144}, "sites": [["Y", "6c", 0.153, 0.3779, 0], ["Fe", "2a", 0, 0, 0.3289], ["Al", "2b", "1/3", "2/3", 0.4247], ["S", "2b", "1/3", "2/3", 0.7878], ["S", "6c", 0.0917, 0.5709, 0.2698], ["S", "6c", 0.1021, 0.2375, 0.5885]], "relaxed_in": "r²SCAN", "starting_structure": "a calculated one from the Materials Project"}, "ground_state": {"method": "r²SCAN", "program": "dft", "energy_above_hull_meV_per_atom": 18}, "notes_on_the_results": {"notes": ["By their coarse meshes of k-points, the list's energies can be several meV off.", "The magnetic order is undecided, since the states that were compared may fill their orbitals differently. The values are for the one that ends lowest. Spins are opposed in all of the Fe–Fe pairs at 3.07 Å. The spins form alternating (001) layers, 3.1 Å apart.", "This is the lowest state found from 16 collinear starts. The list's distances and energies, per Fe, are from rougher runs with fewer k-points, on one structure close to the final one. With the two compared states relaxed and with the full k-points, this state lies 54 meV per Fe below parallel spins.", "Parallel spins weren't found with it split alike, so the difference between the two isn't a coupling of spins alone.", "A distortion to a lower symmetry strains the crystal by up to 0.5% and shifts atoms by up to 0.04 Å, which is averaged out in the structure that is given. Before that averaging, Fe has 6 S at 2.46 to 2.55 Å.", "Without a U, the gap in r²SCAN of a compound with moments on an open d shell can be several times too narrow."]}}